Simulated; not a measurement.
{"series": "Knocking the modifier's own atom off bare Cu(111), along the normal (4 in the cell, or 6.1 per nm²)", "what_changes": "the modifier, and with it the site", "about": "These values are gathered from the members' own records, and the series may have further members that aren't given here. A pair of members is compared in the methods that have both. The methods disagree on it if two put it in opposite orders, each by more than any stated margin, and it's otherwise too close to tell if one is within that margin. Signs are counted likewise. A percentage is null where the mean size is within the margin. Agreement between methods doesn't show that they're right.", "quantities": [{"quantity": "the least kick that takes it off, in eV", "methods_and_checks": ["Molecular dynamics in r²SCAN in VASP, on few k-points, with each threshold found to within 3%. Where surfaces are compared, each has one site, chosen for its few bonds to the host, and beside a foreign atom if any is. It needn't be the easiest site. A group's atoms all get the same velocity, and the threshold for a recoil of just one of them could be quite different. A sample was searched again in other functionals. Three thresholds in r²SCAN were checked against electron-beam damage. A threshold's largest part is the energy to free an atom, which was checked by 24 elements' cohesive energies, without zero-point or spin–orbit terms. In r²SCAN those are a mean of 0.36 eV (6%) off, and the differences between elements 0.51 eV (25%), of which 94% have the right sign. The three thresholds meet the marks that were set beforehand, but those differences miss theirs, of 20%, so a comparison between elemental solids is rough."], "members": [{"member": "added Br: Br from atom 33, with 3 bonds to Cu", "r²SCAN": 3.46}, {"member": "added Cl: Cl from atom 60, with 3 bonds to Cu", "r²SCAN": 3.65}, {"member": "added F: F from atom 60, with 3 bonds to Cu", "r²SCAN": 4.17}, {"member": "added H: H from atom 60, with 3 bonds to Cu", "r²SCAN": 2.75}, {"member": "added I: I from atom 60, with 3 bonds to Cu", "note": "Its own record lists doubts.", "r²SCAN": 3.05}, {"member": "added N: N from atom 61, with 4 bonds to Cu", "r²SCAN": 6.02}, {"member": "added O: O from atom 60, with 3 bonds to Cu", "r²SCAN": 4.67}, {"member": "added S: S from atom 33, with 3 bonds to Cu", "r²SCAN": 4.64}]}, {"quantity": "the frozen removal energy, in eV", "methods_and_checks": ["In VASP, on few k-points. The energy to take the kicked atoms far away with every atom frozen, theirs and the slab's, as single points on the r²SCAN structure. The slab and the free atoms are each neutral, and each the lowest that a few starting spins led to. The other methods start from r²SCAN's electronic states, and only rVV10 has long-range dispersion. Nothing relaxes, so it's more than a desorption energy. It can't be measured."], "members": [{"member": "added Br: Br from atom 33, with 3 bonds to Cu", "r²SCAN": 3.25, "r²SCAN+rVV10": 3.48, "PBEsol": 3.39, "RPBE": 2.53}, {"member": "added Cl: Cl from atom 60, with 3 bonds to Cu", "r²SCAN": 3.48, "r²SCAN+rVV10": 3.68, "PBEsol": 3.69, "RPBE": 2.88}, {"member": "added F: F from atom 60, with 3 bonds to Cu", "r²SCAN": 4.02, "r²SCAN+rVV10": 4.11, "PBEsol": 4.28, "RPBE": 3.57}, {"member": "added H: H from atom 60, with 3 bonds to Cu", "r²SCAN": 2.73, "r²SCAN+rVV10": 2.77, "PBEsol": 2.81, "RPBE": 2.4}, {"member": "added I: I from atom 60, with 3 bonds to Cu", "note": "Its own record lists doubts.", "r²SCAN": 2.84, "r²SCAN+rVV10": 3.16, "PBEsol": 3.08, "RPBE": 2.09}, {"member": "added N: N from atom 61, with 4 bonds to Cu", "r²SCAN": 5.35, "r²SCAN+rVV10": 5.47, "PBEsol": 6.11, "RPBE": 4.83}, {"member": "added O: O from atom 60, with 3 bonds to Cu", "r²SCAN": 4.48, "r²SCAN+rVV10": 4.59, "PBEsol": 5.06, "RPBE": 3.98}, {"member": "added S: S from atom 33, with 3 bonds to Cu", "r²SCAN": 4.32, "r²SCAN+rVV10": 4.54, "PBEsol": 4.75, "RPBE": 3.65}], "agreement": {"margin": 0.1, "all methods": {"on_each_member's_sign": {"agree": 8, "disagree": 0}, "on_each_pair's_order": {"agree": 25, "disagree": 1, "too_close_to_tell": 2}}, "r²SCAN+rVV10 against r²SCAN": {"on_each_member's_sign": {"agree": 8, "disagree": 0}, "on_each_pair's_order": {"agree": 27, "disagree": 0, "too_close_to_tell": 1}, "mean_difference": 0.166, "mean_absolute_difference_as_percent_of_the_mean_size": 4.4, "mean_absolute_difference_in_changes_between_members_as_percent_of_their_mean_size": 10.1}, "PBEsol against r²SCAN": {"on_each_member's_sign": {"agree": 8, "disagree": 0}, "on_each_pair's_order": {"agree": 28, "disagree": 0}, "mean_difference": 0.338, "mean_absolute_difference_as_percent_of_the_mean_size": 8.9, "mean_absolute_difference_in_changes_between_members_as_percent_of_their_mean_size": 25.2}, "RPBE against r²SCAN": {"on_each_member's_sign": {"agree": 8, "disagree": 0}, "on_each_pair's_order": {"agree": 26, "disagree": 1, "too_close_to_tell": 1}, "mean_difference": -0.568, "mean_absolute_difference_as_percent_of_the_mean_size": 14.9, "mean_absolute_difference_in_changes_between_members_as_percent_of_their_mean_size": 16.1}}}]}